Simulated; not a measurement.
{"formula": "InF", "space_group": "Aem2", "property": "orbital make-up of the electronic states", "method": {"name": "r²SCAN+rVV10, with Löwdin's projections of the states", "program": "our DFT code", "known_error": "In our tests on 61 crystals, our DFT code and VASP agreed within 0.05 eV on a centre and 1 point on a share nine times in ten, but another choice of orbitals often changes a share by 10 to 60% of itself, and typically moves a centre by 0.1 eV, or by 0.3 for an early metal's d and 0.7 for a metal's p."}, "notes": ["Our DFT code projects the states on free atoms' orbitals, made orthogonal by Löwdin's method, and our own script averages over energy, so counts and shares are approximate.", "A shell's centre is the mean energy of the middle 80% of its filled states, over all its element's atoms, and its marks are the means around their 10% and 90% points. Its count includes its share of the bonds, so a formally empty shell has one too.", "What a shell has below the lowest energy that is counted, as in the 2s bands of N, O and F, is left out, so its count can be short.", "Energies are from the valence-band top, and states are counted down to −12 eV, or −17 for In 5s. A shell may have gaps between its marks, so its centre is a mean and needn't be a level. Weight in a distant band can pull a mark far out, and the centre too.", "The shares of the highest filled and the lowest empty state are means over any states that are degenerate with them. Those within 0.3 eV can differ, since a flatter band nearby can outweigh that state.", "The rest of the states lies in shells that aren't named, such as most elements' outer s, or in no orbital, as between the atoms.", "These states are calculated without spin–orbit coupling, which would split In 5p.", "The remaining notes are on the crystal's structure and ground state.", "The gap of a halide in r²SCAN+rVV10 is typically 25 to 35% too narrow, by our tests."], "caution": "The crystal's structure or ground state is in some doubt; see the notes after the results.", "values": {"filled_shells": {"In 5s": {"electrons_per_atom": 1.5, "centre_eV": -2.59, "lower_mark_eV": -6.8, "upper_mark_eV": -0.4}, "In 5p": {"electrons_per_atom": 0.8, "centre_eV": -3.8, "lower_mark_eV": -6.5, "upper_mark_eV": -0.9}, "F 2p": {"electrons_per_atom": 5.6, "centre_eV": -5.21, "lower_mark_eV": -6.7, "upper_mark_eV": -3.6}}, "shares_within_0.3_eV_of_the_valence_band_top_percent": {"In 5s": 77, "F 2p": 13, "In 5p": 9, "the rest": 1}, "shares_within_0.3_eV_of_the_conduction_band_bottom_percent": {"In 5p": 78, "F 2p": 7, "In 5s": 4, "the rest": 11}, "shares_of_the_highest_filled_state_percent": {"In 5s": 83, "In 5p": 9, "F 2p": 7}, "shares_of_the_lowest_empty_state_percent": {"In 5p": 82, "F 2p": 6, "the rest": 12}}, "structure": {"cell": {"a": 6.069, "b": 4.918, "c": 5.102}, "sites": [["In", "4c", 0.2359, 0.25, 0], ["F", "4c", 0.3924, 0.25, 0.4241]], "relaxed_in": "r²SCAN+rVV10", "starting_structure": "a calculated one from the Alexandria database"}, "ground_state": {"method": "r²SCAN+rVV10", "program": "our DFT code", "energy_above_hull_meV_per_atom": 73, "magnetic_order": "none"}, "notes_on_the_results": {"notes": ["The remaining notes are on the crystal's structure and ground state.", "Another structure of this formula, one built by analogy with a form of TlF, in space group Pbcm, lies 37 meV per atom below the crystal."]}, "run_times": {"this_property": ["Our DFT code, r²SCAN+rVV10 single point with density of states (4 atoms, 196 k-points, 2,304-point k-mesh for the density of states): 33 s on 4 vCPUs (Intel Xeon)."]}}